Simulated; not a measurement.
{"material": "amorphous SiO₂/largely crystalline HfO₂ with an oxide layer of 50% Ba and 50% Tl, at 10.9×10¹⁴ cations/cm²", "family": "thinner and thicker dipole layers between amorphous silica and largely crystalline hafnia", "design": {"dopant": "Tl", "codopant": "Ba", "share": 50, "cations": 12}, "added_cations_1e14_per_cm2": {"Ba": 5.44, "Tl": 5.44}, "method": "Learned potentials made this structure. NEP89 quenched the two films, and PET-MAD relaxed them, and then, with every mass set to 25 u, melted the middle of the stack at 5000 K, held it at 3200 K for 4.5 ps, cooled it to 1400 K in 9 ps and then to 100 K, and relaxed it. r²SCAN at 500 eV (PAW, Γ point, dipole correction) then relaxed it for up to 12 steps, towards 0.12 eV/Å. Atoms tagged 0 stayed where the potentials put them, and those tagged 2 moved as one body. The undoped stacks' and crystalline oxides' values were calculated beforehand in the DFT code, with the same PAW files. A threshold shift is the vacuum step of a blank, which is the same stack with a layer of HfO₂, less this stack's. The blank's layer has as many cations as this one. What HSE06 adds to the blank is taken from a blank with eight. No cell was tested for whether bonds still join the silica to the hafnia.", "check_against_measurements": "At this dose the method failed its check. With La, Al and Y, mean shifts from the blank were 0.37 V off, where predicting no shift gives 0.29, though the three came out in the measured order. From the stack with no layer, which wasn't the check's zero, they were 0.20 V off. The measured values were interpolated or scaled from other doses, and the other elements and quantities are unchecked at this one. No measured shift was compared for Ba. No measured shift was compared for Tl.", "limits": "There is no silicon channel, gate metal or fixed charge, and the layer was put at the interface by hand. The potentials have no explicit long-range electrostatics. PET-MAD's energies favour large dipoles more than r²SCAN's do, so it probably exaggerates differences between layers. The slab's free faces can set its gap. The melt's height is fixed by an assumed volume for each oxide, which the added thickness mostly repeats.", "note": "This is one small glass. Its step scatters from glass to glass by 0.6 to 1.2 V, depending on the layer, so only the mean of many is a prediction. A state's shares are as the DFT code divides it among the atoms, and another division would give other shares.", "zero_of_the_shifts": "The blank only adds HfO₂ to HfO₂, which should shift nothing, yet its vacuum step lies 0.41 ± 0.05 V from that of the stack with no layer, for an unknown cause. So the zero of these shifts is unsure by about that much, and those from the blank were mostly more negative than the measured ones.", "threshold_shift_of_all_cells_V": {"mean": -1.543, "standard_error": 0.081, "cells": 124, "mean_from_the_stack_with_no_layer": -1.138}, "r2SCAN": {"vacuum_step_hafnia_less_silica_eV": -0.28, "slab_gap_eV": 3.141, "highest_filled_state_shares": {"O": 0.54, "Si": 0.01, "Hf": 0.02, "Tl": 0.42, "Ba": 0.01}, "lowest_empty_state_shares": {"O": 0.32, "Si": 0.01, "Hf": 0.03, "Tl": 0.53, "Ba": 0.11}, "threshold_shift_V": -1.696, "largest_force_left_eV_per_angstrom": 0.08, "dopants": {"Ba": {"effective_coordination_number": 4.61, "oxygen_bond_angstrom": 2.634, "share_of_its_oxygens_on_Si": 0.58, "share_of_its_oxygens_on_Hf": 0.46}, "Tl": {"effective_coordination_number": 2.94, "oxygen_bond_angstrom": 2.549, "share_of_its_oxygens_on_Si": 0.57, "share_of_its_oxygens_on_Hf": 0.5}}, "Si_O_Si_bridges": 42, "oxygens_on_one_Si": 12, "O_O_bonds": 0}, "structure_from_the_learned_potentials": {"cell_angstrom": [10.5, 10.5, 31.0], "elements": "O O Si O Si O O O O O Si Si O O O O O O O Si O O Si O O O O O Si O O O O Si O Si O Si O O Si O O O Si O O O Si O Si Si Si Si Si O O O O O O O O O Si Si Si Si O Si O Si Hf O O O Hf Hf O O O O O O Hf Hf O O O O O O O O O O O O O O O Hf Hf O O Hf Hf O O Hf Hf O O O Hf O O Hf Hf Hf O Hf O O O O O Hf O O Hf Hf O Hf O O O O Hf Hf O O Hf Hf Tl O Ba O Ba Ba O Ba O Tl Ba Ba Tl O Tl O O Tl O Tl O", "tags": "000100110111100000111011001101010000010101100100101111111100111110000000112212212121222121111221222222112111122221221122112121122211211112121112111111111111111111111", "positions_angstrom": [[3.497, 2.172, 6.318], [4.709, 10.22, 8.645], [0.591, 2.062, 8.68], [7.393, 2.549, 9.308], [2.102, 1.363, 6.328], [1.678, 7.81, 5.221], [0.686, 2.159, 10.294], [5.237, 9.364, 13.091], [9.574, 1.588, 8.337], [8.878, 0.9, 10.64], [6.053, 3.397, 9.22], [7.759, 6.866, 11.835], [5.52, 3.784, 10.686], [1.025, 2.388, 5.663], [9.637, 4.157, 6.411], [4.038, 8.484, 5.873], [7.383, 0.137, 8.287], [5.687, 0.768, 6.478], [7.419, 0.407, 13.335], [5.079, 5.102, 11.537], [8.757, 5.88, 12.63], [10.448, 8.305, 8.953], [4.926, 10.011, 10.289], [0.636, 4.705, 13.069], [1.365, 6.654, 7.601], [8.922, 6.267, 8.032], [8.234, 7.281, 10.332], [2.326, 7.742, 9.881], [2.509, 8.99, 5.979], [8.942, 3.875, 14.452], [2.26, 10.498, 5.453], [6.401, 10.272, 10.926], [4.19, 7.248, 8.249], [8.236, 1.189, 9.155], [9.948, 6.637, 5.686], [6.011, 10.142, 7.62], [7.526, 5.428, 5.992], [3.893, 7.334, 9.8], [5.747, 3.474, 6.393], [5.29, 0.892, 16.23], [4.978, 2.168, 6.933], [6.299, 6.111, 11.851], [0.166, 1.168, 12.676], [4.911, 2.234, 8.576], [9.001, 5.64, 6.54], [3.035, 3.129, 17.765], [5.216, 6.1, 6.353], [1.629, 1.094, 7.877], [3.76, 10.067, 12.822], [0.963, 3.523, 8.04], [6.742, 9.755, 12.495], [9.527, 6.932, 9.384], [1.854, 2.122, 17.255], [3.954, 0.224, 15.669], [9.536, 4.46, 13.069], [4.088, 5.892, 10.46], [4.786, 8.405, 10.546], [2.625, 8.969, 12.935], [6.573, 4.87, 8.446], [2.074, 9.091, 7.531], [9.294, 3.322, 11.827], [4.142, 4.76, 12.764], [3.856, 0.243, 11.296], [3.673, 0.679, 14.044], [9.945, 1.878, 11.444], [6.244, 4.941, 6.839], [4.938, 7.596, 6.881], [1.471, 7.997, 8.526], [6.199, 8.6, 7.153], [1.042, 6.544, 6.002], [1.518, 5.007, 5.718], [0.704, 3.779, 6.438], [9.867, 9.015, 21.592], [8.388, 2.683, 21.636], [6.383, 6.468, 23.964], [9.883, 3.945, 23.774], [8.126, 6.496, 20.082], [8.133, 5.352, 24.256], [8.129, 9.232, 25.71], [0.841, 2.717, 21.448], [6.383, 3.943, 23.773], [8.049, 10.368, 22.126], [2.883, 6.467, 23.966], [2.756, 10.07, 19.963], [4.632, 5.353, 24.256], [1.131, 0.105, 24.242], [8.136, 6.793, 25.776], [8.112, 6.588, 18.074], [9.882, 1.224, 23.956], [9.968, 7.703, 19.912], [8.375, 1.818, 18.59], [8.136, 5.206, 22.124], [4.62, 4.778, 21.98], [4.63, 9.232, 25.714], [4.633, 6.792, 25.779], [1.13, 5.199, 22.059], [6.38, 9.196, 23.761], [4.631, 3.979, 25.726], [9.883, 6.47, 23.954], [4.631, 1.537, 25.771], [9.883, 9.198, 23.759], [6.384, 7.942, 25.347], [4.654, 6.273, 20.323], [6.642, 10.118, 19.845], [2.883, 9.193, 23.76], [6.316, 9.003, 21.574], [9.842, 4.011, 21.699], [9.789, 5.082, 20.012], [4.648, 10.195, 22.1], [1.132, 5.353, 24.255], [9.883, 7.94, 25.342], [1.133, 3.979, 25.727], [1.132, 1.536, 25.773], [2.836, 4.936, 20.008], [2.883, 7.942, 25.347], [2.882, 1.219, 23.955], [8.136, 7.892, 21.637], [1.408, 1.008, 20.486], [9.883, 2.686, 25.354], [6.382, 2.685, 25.353], [3.145, 2.109, 20.75], [2.894, 5.176, 17.693], [8.131, 3.978, 25.729], [4.473, 6.264, 18.222], [2.881, 3.943, 23.771], [4.66, 7.65, 21.869], [3.936, 9.131, 15.939], [4.631, 0.103, 24.241], [1.128, 6.791, 25.777], [6.382, 1.22, 23.958], [7.913, 1.112, 20.402], [2.727, 3.774, 21.624], [8.132, 1.536, 25.775], [2.982, 8.91, 21.638], [1.221, 10.378, 22.15], [6.487, 5.067, 20.092], [1.101, 7.893, 21.812], [1.131, 9.231, 25.713], [1.084, 6.462, 20.29], [8.132, 0.106, 24.241], [9.91, 0.112, 20.279], [2.895, 7.457, 20.098], [6.556, 3.836, 21.646], [2.882, 2.685, 25.351], [2.127, 8.846, 17.879], [6.246, 7.571, 19.964], [6.141, 8.261, 17.598], [7.548, 8.318, 12.566], [1.724, 4.623, 10.729], [4.714, 1.265, 18.918], [6.167, 2.214, 20.65], [2.354, 3.32, 14.273], [0.811, 2.936, 16.366], [9.382, 1.28, 14.684], [9.097, 3.922, 17.32], [3.801, 7.071, 14.191], [6.221, 2.319, 14.296], [2.936, 5.37, 15.778], [9.535, 10.495, 17.796], [2.621, 0.933, 16.391], [1.201, 6.108, 18.194], [9.978, 7.29, 16.745], [1.105, 1.38, 18.482], [0.295, 9.07, 12.146], [10.488, 5.984, 10.173]]}, "structure_after_r2SCAN": {"cell_angstrom": [10.5, 10.5, 31.0], "elements": "O O Si O Si O O O O O Si Si O O O O O O O Si O O Si O O O O O Si O O O O Si O Si O Si O O Si O O O Si O O O Si O Si Si Si Si Si O O O O O O O O O Si Si Si Si O Si O Si Hf O O O Hf Hf O O O O O O Hf Hf O O O O O O O O O O O O O O O Hf Hf O O Hf Hf O O Hf Hf O O O Hf O O Hf Hf Hf O Hf O O O O O Hf O O Hf Hf O Hf O O O O Hf Hf O O Hf Hf Tl O Ba O Ba Ba O Ba O Tl Ba Ba Tl O Tl O O Tl O Tl O", "tags": "000100110111100000111011001101010000010101100100101111111100111110000000112212212121222121111221222222112111122221221122112121122211211112121112111111111111111111111", "positions_angstrom": [[3.497, 2.172, 6.318], [4.709, 10.22, 8.645], [0.591, 2.062, 8.68], [7.393, 2.549, 9.314], [2.102, 1.363, 6.328], [1.678, 7.81, 5.221], [0.685, 2.139, 10.29], [5.281, 9.362, 13.06], [9.574, 1.588, 8.337], [8.882, 0.858, 10.621], [6.055, 3.397, 9.221], [7.757, 6.836, 11.814], [5.513, 3.784, 10.683], [1.025, 2.388, 5.663], [9.637, 4.157, 6.411], [4.038, 8.484, 5.873], [7.383, 0.137, 8.287], [5.687, 0.768, 6.478], [7.502, 0.367, 13.302], [5.057, 5.114, 11.514], [8.714, 5.804, 12.602], [10.448, 8.305, 8.953], [4.938, 9.982, 10.283], [0.577, 4.626, 13.094], [1.365, 6.654, 7.601], [8.922, 6.267, 8.032], [8.241, 7.265, 10.322], [2.331, 7.766, 9.88], [2.509, 8.99, 5.979], [8.837, 3.78, 14.412], [2.26, 10.498, 5.453], [6.414, 10.261, 10.908], [4.19, 7.248, 8.249], [8.236, 1.189, 9.155], [9.948, 6.637, 5.686], [6.011, 10.142, 7.62], [7.526, 5.428, 5.992], [3.888, 7.326, 9.797], [5.747, 3.474, 6.393], [5.344, 1.274, 16.026], [4.978, 2.168, 6.933], [6.279, 6.119, 11.813], [0.185, 1.095, 12.644], [4.911, 2.234, 8.576], [9.001, 5.64, 6.54], [3.13, 3.113, 17.67], [5.216, 6.1, 6.353], [1.629, 1.094, 7.877], [3.791, 10.04, 12.811], [0.963, 3.523, 8.04], [6.785, 9.737, 12.472], [9.537, 6.932, 9.381], [1.939, 2.11, 17.188], [4.105, 0.38, 15.585], [9.484, 4.381, 13.06], [4.067, 5.865, 10.415], [4.817, 8.373, 10.528], [2.704, 8.897, 12.986], [6.573, 4.87, 8.446], [2.074, 9.091, 7.531], [9.272, 3.252, 11.809], [4.119, 4.812, 12.748], [3.842, 0.184, 11.271], [3.709, 0.704, 13.958], [9.948, 1.818, 11.436], [6.244, 4.941, 6.839], [4.938, 7.596, 6.881], [1.471, 7.997, 8.526], [6.199, 8.6, 7.153], [1.042, 6.544, 6.002], [1.518, 5.007, 5.718], [0.704, 3.779, 6.438], [10.037, 8.955, 21.502], [8.567, 2.622, 21.487], [6.558, 6.386, 23.869], [10.058, 3.862, 23.679], [8.311, 6.42, 20.036], [8.307, 5.27, 24.161], [8.303, 9.149, 25.615], [1.021, 2.655, 21.366], [6.557, 3.861, 23.677], [8.214, 10.298, 22.022], [3.057, 6.385, 23.87], [2.922, 10.024, 19.855], [4.807, 5.271, 24.161], [1.306, 0.023, 24.147], [8.31, 6.71, 25.681], [8.294, 6.501, 18.011], [10.056, 1.142, 23.861], [10.128, 7.644, 19.84], [8.486, 1.698, 18.48], [8.311, 5.136, 22.021], [4.796, 4.712, 21.878], [4.804, 9.15, 25.619], [4.807, 6.71, 25.684], [1.303, 5.136, 21.965], [6.554, 9.113, 23.665], [4.805, 3.896, 25.63], [10.057, 6.388, 23.859], [4.805, 1.454, 25.676], [10.057, 9.116, 23.663], [6.558, 7.86, 25.251], [4.835, 6.206, 20.235], [6.783, 10.033, 19.739], [3.057, 9.111, 23.665], [6.485, 8.928, 21.49], [10.02, 3.939, 21.608], [9.972, 5.012, 19.919], [4.82, 10.126, 22.001], [1.306, 5.27, 24.16], [10.057, 7.858, 25.246], [1.308, 3.897, 25.632], [1.306, 1.454, 25.678], [3.01, 4.888, 19.911], [3.057, 7.859, 25.252], [3.056, 1.137, 23.859], [8.311, 7.821, 21.573], [1.574, 0.957, 20.401], [10.057, 2.604, 25.259], [6.556, 2.603, 25.257], [3.312, 2.07, 20.628], [3.051, 5.152, 17.645], [8.305, 3.896, 25.633], [4.66, 6.219, 18.125], [3.055, 3.861, 23.676], [4.829, 7.577, 21.774], [4.278, 9.307, 15.937], [4.805, 0.021, 24.145], [1.302, 6.709, 25.681], [6.556, 1.138, 23.863], [8.055, 1.035, 20.306], [2.9, 3.717, 21.527], [8.306, 1.454, 25.679], [3.157, 8.855, 21.54], [1.397, 10.309, 22.049], [6.665, 4.981, 19.99], [1.277, 7.828, 21.724], [1.305, 9.149, 25.618], [1.254, 6.413, 20.217], [8.306, 0.024, 24.146], [10.077, 0.048, 20.184], [3.073, 7.41, 20.0], [6.728, 3.758, 21.546], [3.056, 2.603, 25.255], [2.351, 8.81, 17.781], [6.442, 7.486, 19.897], [6.408, 8.226, 17.558], [7.563, 8.283, 12.557], [1.701, 4.603, 10.813], [4.866, 1.221, 18.805], [6.32, 2.139, 20.559], [2.439, 3.353, 14.285], [0.873, 2.914, 16.31], [9.434, 1.199, 14.694], [9.148, 3.854, 17.294], [4.061, 7.114, 14.303], [6.328, 2.483, 13.966], [3.068, 5.38, 15.724], [9.73, 10.378, 17.743], [2.703, 0.929, 16.311], [1.366, 6.096, 18.118], [10.175, 7.197, 16.673], [1.211, 1.359, 18.416], [0.35, 8.991, 12.254], [10.509, 5.985, 10.156]]}, "run_times": ["melt and quench of 2 cells with the learned potential PET-MAD, 64 runs (165 atoms): 3,746 to 5,618 s each on 4 vCPUs (AMD EPYC).", "r²SCAN relaxation, 124 runs (165 atoms): 135 to 843 s each on 16 vCPUs (AMD EPYC, Intel Xeon).", "HSE06 single point, 4 runs (165 atoms): 507 to 550 s each on 16 vCPUs (AMD EPYC)."]}